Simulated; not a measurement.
{"formula": "WRh2Zn", "space_group": "P4/mmm", "property": "plasma frequency and Fermi velocity", "method": {"name": "r²SCAN", "program": "The DFT code and BoltzTraP2 26.3.1", "known_error": "In our tests on 28 metals, its plasma frequencies missed the measured ones by 13% in the median and were mostly too high, most of all in the magnets Fe and FeSn, at 1.7 and 2.6 times the measured."}, "notes": ["BoltzTraP2 interpolated the bands from 765 irreducible k-points. The sums over the Fermi surface are at 300 K, without spin–orbit coupling. The plasma frequency is Drude's, unscreened. All electrons are taken to have one mean free path λ, which isn't calculated. Correlations that make electrons heavier are left out."], "values": {"plasma_frequency_eV": 6.49, "rms_fermi_velocity_1e5_m_per_s": 6.75, "resistivity_times_mean_free_path_1e-16_ohm_m2": 8.14, "lowest_plasma_frequency_eV": 6.18, "highest_plasma_frequency_eV": 6.64, "resistivity_times_mean_free_path_along_best_axis_1e-16_ohm_m2": 7.59, "resistivity_times_mean_free_path_along_worst_axis_1e-16_ohm_m2": 9.55}, "structure": {"cell": {"a": 2.813, "c": 7.073}, "sites": [["W", "1a", 0, 0, 0], ["Rh", "2h", 0.5, 0.5, 0.2568], ["Zn", "1b", 0, 0, 0.5]], "relaxed_in": "r²SCAN", "starting_structure": "a calculated one from the Alexandria database"}, "ground_state": {"method": "r²SCAN", "program": "dft", "energy_above_hull_meV_per_atom": 4, "magnetic_order": "none"}, "notes_on_the_results": {"notes": ["The plasma frequency is 6.64 eV in the ab plane and 6.18 along c, with a root mean square of 6.49. On their own k-mesh, these sums have 0.50 states per eV and atom at the Fermi level.", "The resistivity times λ is 7.59 × 10⁻¹⁶ Ω m² in the ab plane and 9.55 along c, with a harmonic mean of 8.14."]}, "run_times": {"this_property": ["r²SCAN single point with band energies, 5 runs (4 atoms, 768 k-points): from 9 s (bands at 135 k-points) to 20 s (bands at 765 k-points) on 4 vCPUs (AMD EPYC), summing to 69 s.", "BoltzTraP2, band interpolation and Boltzmann transport, 3 runs (4 atoms, 6 bands): from 19 s (330 irreducible k-points) to 24 s (765 irreducible k-points) on 4 vCPUs (Intel Xeon), summing to 63 s.", "Together these used 8.8 vCPU-minutes."]}}